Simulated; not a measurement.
{"formula": "RuSe2", "space_group": "Pa-3", "property": "relaxed structure and ground state", "method": {"name": "optB86b-vdW", "program": "VASP 6.6.1", "in_general": "The crystal is relaxed with density functional theory in VASP, a plane-wave PAW code, using optB86b-vdW, a nonlocal van der Waals functional, with spin. DFT starts from a learned potential's guess (PET-MAD or PET-OMat) where that lies near the starting structure, and from the starting structure too where the guess goes far. A few collinear magnetic orders are tried wherever a moment survives, and the relaxation keeps the starting symmetry unless such an order lowers it. All this is at 0 K, for perfectly ordered crystals, without zero-point energy, spin–orbit coupling or a Hubbard U. VASP gives the energies, forces and stresses, and our own optimiser moves the atoms and the cell, with the stress corrected for the finite cutoff."}, "structure": {"cell": {"a": 5.975}, "sites": [["Ru", "4a", 0, 0, 0], ["Se", "8c", 0.3785, 0.3785, 0.3785]], "relaxed_in": "optB86b-vdW", "starting_structure": "a measured one from the Crystallography Open Database", "before_relaxation": {"space_group": "Pa-3", "cell": {"a": 5.934}, "sites": [["Ru", "4a", 0, 0, 0], ["Se", "8c", 0.3807, 0.3807, 0.3807]]}}, "values": {"volume_Å3_per_atom": 17.78, "density_g_per_cm3": 8.06, "formation_energy_eV_per_atom": -0.437, "band_gap_eV": 0.19, "least_direct_gap_eV": 0.54, "magnetic_order": "none"}, "measured": ["Measured at an unlisted temperature: a = 5.934 Å (Lutz et al., Acta Crystallographica C, 1990; COD 9014395). The relaxed volume is 2.1% larger. In the measured cell, the relaxed fractional coordinates put every atom within 0.03 Å of its measured place."], "notes_on_the_results": {"notes": ["Relaxed RuSe₂: space group Pa-3, 12 atoms in the primitive cell, 17.78 Å³ per atom, 8.06 g/cm³", "Neighbours: Ru has 6 Se at 2.48 Å [RuSe₆ octahedron, angles 85 to 95°]. Se has 3 Ru at 2.48 Å and 1 Se at 2.52 Å.", "Formation energy: −0.437 eV per atom, from hcp Ru (space group P6_3/mmc) and trigonal Se (space group P3_121).", "Magnetism: no moments survive from a start with parallel spins.", "Band gap (optB86b-vdW): 0.19 eV, indirect, from a point near k = (0.41, 0, 0) to Γ. The least direct gap is 0.54 eV, at Γ. Here k is in the reciprocal axes of the conventional cell."]}, "run_times": {"this_calculation": ["VASP, optB86b-vdW single point, 3 runs (12 atoms): from 31 s (3×3×3 k-mesh, spin-polarised, light settings) to 48 s (128 k-points) on 16 vCPUs (Intel Xeon), summing to 1.9 min.", "The learned potential PET-OMat, finite-difference Hessian to precondition DFT's relaxation (12 atoms): 8 s on 4 vCPUs (Intel Xeon).", "VASP, optB86b-vdW relaxation (12 atoms, 54 k-points, 3 steps): 71 s on 16 vCPUs (Intel Xeon).", "VASP, optB86b-vdW single point with band energies (12 atoms, 108 k-points, bands at 81 k-points): 3.1 min on 16 vCPUs (AMD EPYC).", "Together these used 1.7 vCPU-hours."]}}